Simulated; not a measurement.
{"formula": "In2Sn3S7", "space_group": "P2_1/m", "property": "phonon spectrum", "method": {"name": "harmonic phonons by finite displacements in r²SCAN", "program": "The DFT code for the forces and phonopy 4.13 for the interpolation, with our own scripts for the force constants and sums", "known_error": "In our tests of r²SCAN on insulators without moments, the highest optical frequency at Γ, without any longitudinal shift, was typically 1.3% from the measured one (91 crystals) and the entropy at 298 K 1.2% (62), with nine in ten within about 6 and 4%, but one soft polar mode was 30% too low."}, "notes": ["The force constants are from frozen waves at 8 distinct wavevectors, on a superlattice that is at least 7 Å across.", "The LO–TO splitting is from Born charges and ε∞ found by perturbation theory with r²SCAN.", "The sums over the modes are given whether or not the crystal survives to each temperature, and leave out anharmonicity and thermal expansion.", "An instability between the calculated wavevectors could be missed, as could a weak one to a uniform strain.", "The Debye temperature is that of a Debye spectrum with the same mean frequency, and can lie far from the usual one, which rests on the sound waves.", "The dispersion's lines are in the reciprocal axes of the conventional cell, and run from Γ up to the wave that doubles the primitive cell. A point with * is interpolated, which is least sure for the lowest branches, and can make a real mode imaginary. At ζ = 0 the longitudinal modes have their shift for that direction. On a superlattice under 10 Å across, a low mode with * can be off by half or more, as one was in our test of HfVGe. Here the interpolation may well make the lowest modes too soft.", "Wavevectors q are in the reciprocal axes of the conventional cell.", "The values leave out spin–orbit coupling."], "caution": "Some of these results are doubtful; see the notes after them.", "values": {"has_imaginary_modes": false, "highest_frequency_cm-1": 322, "optical_frequencies_at_gamma_cm-1": [28, 29, 29, 30, 36, 40, 43, 49, 52, 54, 59, 59, 59, 68, 70, 72, 75, 82, 95, 101, 101, 107, 112, 116, 124, 132, 140, 143, 153, 154, 168, 174, 176, 177, 177, 179, 186, 187, 190, 190, 194, 195, 201, 211, 213, 218, 222, 227, 227, 231, 239, 240, 240, 242, 246, 256, 264, 266, 270, 279, 280, 283, 288, 290, 292, 303, 308, 315, 320], "frequencies_at_zone_boundary_cm-1": {"q = (0, 0, 1/2)": [20, 23, 24, 25, 26, 34, 35, 43, 44, 45, 49, 52, 53, 54, 58, 59, 67, 67, 73, 77, 82, 93, 98, 99, 106, 111, 112, 132, 136, 139, 144, 152, 154, 170, 173, 174, 177, 180, 181, 187, 188, 188, 198, 199, 201, 211, 211, 216, 218, 220, 227, 236, 236, 237, 241, 242, 253, 256, 259, 260, 271, 274, 279, 280, 285, 289, 290, 293, 307, 308, 317, 319], "q = (1/2, 0, 0)": [21, 24, 25, 28, 32, 32, 35, 39, 40, 46, 49, 50, 53, 59, 60, 62, 65, 73, 75, 79, 82, 82, 99, 106, 111, 113, 114, 119, 138, 142, 144, 147, 159, 161, 173, 175, 176, 179, 180, 190, 190, 194, 197, 198, 199, 207, 211, 220, 222, 223, 224, 225, 231, 237, 238, 240, 241, 254, 258, 266, 270, 274, 281, 283, 283, 289, 296, 300, 302, 310, 318, 322], "q = (1/2, 0, 1/2)": [24, 25, 28, 29, 30, 32, 43, 44, 44, 46, 48, 50, 53, 55, 62, 64, 66, 70, 73, 77, 82, 83, 93, 101, 108, 111, 113, 129, 138, 144, 144, 145, 161, 161, 175, 175, 178, 178, 187, 187, 192, 192, 192, 201, 203, 204, 211, 215, 215, 220, 226, 234, 235, 236, 237, 241, 249, 250, 258, 263, 274, 274, 279, 282, 286, 289, 293, 297, 304, 311, 316, 322], "q = (0, 1/2, 0)": [24, 24, 49, 49, 57, 57, 68, 68, 72, 72, 78, 78, 79, 79, 81, 81, 86, 86, 93, 93, 100, 100, 108, 108, 116, 116, 137, 137, 143, 143, 151, 151, 161, 161, 183, 183, 191, 191, 194, 194, 206, 206, 211, 211, 215, 215, 228, 228, 230, 230, 241, 241, 249, 249, 257, 257, 261, 261, 269, 269, 272, 272, 281, 281, 286, 286, 291, 291, 296, 296, 300, 300], "q = (0, 1/2, 1/2)": [26, 26, 49, 49, 58, 58, 68, 68, 71, 71, 77, 77, 81, 81, 85, 85, 86, 86, 88, 88, 102, 102, 106, 106, 114, 114, 139, 139, 148, 148, 151, 151, 160, 160, 180, 180, 187, 187, 195, 195, 207, 207, 213, 213, 218, 218, 227, 227, 233, 233, 237, 237, 250, 250, 256, 256, 258, 258, 269, 269, 275, 275, 280, 280, 286, 286, 291, 291, 296, 296, 300, 300], "q = (1/2, 1/2, 1/2)": [27, 27, 47, 47, 58, 58, 70, 70, 72, 72, 76, 76, 80, 80, 84, 84, 87, 87, 90, 90, 101, 101, 103, 103, 112, 112, 135, 135, 147, 147, 157, 157, 161, 161, 181, 181, 189, 189, 195, 195, 206, 206, 210, 210, 216, 216, 224, 224, 230, 230, 248, 248, 250, 250, 254, 254, 262, 262, 269, 269, 273, 273, 281, 281, 286, 286, 291, 291, 296, 296, 300, 300], "q = (1/2, 1/2, 0)": [27, 27, 48, 48, 58, 58, 69, 69, 72, 72, 77, 77, 79, 79, 81, 81, 86, 86, 91, 91, 98, 98, 108, 108, 113, 113, 137, 137, 143, 143, 155, 155, 164, 164, 178, 178, 191, 191, 197, 197, 202, 202, 213, 213, 215, 215, 223, 223, 230, 230, 249, 249, 250, 250, 256, 256, 262, 262, 266, 266, 276, 276, 281, 281, 285, 285, 291, 291, 295, 295, 300, 300]}, "dispersion_cm-1": {"(ζ, 0, 0)": {"ζ = 0": [0, 0, 0, 29, 29, 30, 33, 40, 41, 43, 49, 53, 54, 59, 59, 59, 68, 72, 72, 75, 82, 95, 101, 107, 107, 115, 116, 124, 132, 140, 143, 153, 164, 168, 174, 177, 177, 177, 179, 186, 190, 190, 194, 195, 201, 211, 213, 213, 222, 223, 227, 231, 232, 239, 240, 242, 246, 248, 256, 264, 266, 278, 280, 281, 288, 290, 292, 299, 305, 307, 320, 320], "ζ = 1/4*": [13, 15, 25, 29, 30, 31, 34, 37, 42, 44, 49, 49, 54, 58, 59, 62, 66, 72, 73, 75, 82, 92, 99, 108, 110, 112, 115, 120, 137, 139, 144, 151, 162, 164, 174, 175, 176, 179, 180, 187, 190, 193, 195, 196, 200, 210, 211, 216, 222, 222, 226, 229, 231, 238, 239, 241, 242, 251, 257, 265, 268, 277, 280, 281, 286, 290, 295, 300, 303, 309, 318, 322], "ζ = 1/2": [21, 24, 25, 28, 32, 32, 35, 39, 40, 46, 49, 50, 53, 59, 60, 62, 65, 73, 75, 79, 82, 82, 99, 106, 111, 113, 114, 119, 138, 142, 144, 147, 159, 161, 173, 175, 176, 179, 180, 190, 190, 194, 197, 198, 199, 207, 211, 220, 222, 223, 224, 225, 231, 237, 238, 240, 241, 254, 258, 266, 270, 274, 281, 283, 283, 289, 296, 300, 302, 310, 318, 322]}, "(0, ζ, 0)": {"ζ = 0": [0, 0, 0, 28, 29, 29, 36, 38, 43, 49, 49, 52, 54, 59, 59, 62, 68, 70, 72, 75, 82, 95, 101, 101, 107, 112, 116, 124, 132, 140, 153, 154, 168, 171, 176, 177, 177, 179, 186, 187, 187, 190, 194, 194, 195, 201, 213, 218, 222, 223, 227, 231, 239, 240, 240, 242, 246, 256, 264, 266, 270, 279, 280, 283, 285, 289, 290, 292, 303, 307, 315, 320], "ζ = 1/4*": [20, 30, 33, 39, 44, 47, 49, 57, 59, 62, 63, 74, 76, 78, 78, 81, 84, 89, 91, 92, 98, 100, 102, 103, 119, 122, 127, 129, 140, 142, 148, 155, 169, 172, 177, 181, 188, 193, 196, 197, 204, 205, 208, 214, 215, 218, 221, 222, 226, 231, 231, 234, 239, 241, 243, 249, 251, 252, 257, 262, 264, 274, 274, 279, 283, 286, 287, 288, 289, 299, 304, 308], "ζ = 1/2": [24, 24, 49, 49, 57, 57, 68, 68, 72, 72, 78, 78, 79, 79, 81, 81, 86, 86, 93, 93, 100, 100, 108, 108, 116, 116, 137, 137, 143, 143, 151, 151, 161, 161, 183, 183, 191, 191, 194, 194, 206, 206, 211, 211, 215, 215, 228, 228, 230, 230, 241, 241, 249, 249, 257, 257, 261, 261, 269, 269, 272, 272, 281, 281, 286, 286, 291, 291, 296, 296, 300, 300]}, "(0, 0, ζ)": {"ζ = 0": [0, 0, 0, 29, 29, 30, 33, 38, 40, 43, 49, 53, 54, 59, 59, 60, 68, 72, 73, 75, 82, 95, 101, 103, 107, 112, 116, 125, 132, 140, 143, 153, 154, 168, 174, 177, 177, 179, 181, 186, 190, 190, 194, 195, 201, 211, 213, 216, 222, 226, 227, 231, 239, 239, 240, 242, 246, 251, 264, 265, 266, 274, 280, 281, 284, 290, 292, 293, 306, 307, 316, 320], "ζ = 1/4*": [14, 14, 17, 27, 28, 32, 35, 39, 41, 44, 48, 52, 54, 56, 56, 63, 68, 70, 72, 76, 82, 94, 98, 102, 107, 112, 112, 131, 133, 139, 144, 152, 154, 169, 173, 176, 177, 179, 181, 186, 188, 189, 196, 198, 201, 211, 212, 216, 221, 222, 227, 233, 237, 238, 241, 242, 249, 253, 260, 264, 268, 274, 279, 281, 284, 290, 291, 293, 307, 308, 316, 320], "ζ = 1/2": [20, 23, 24, 25, 26, 34, 35, 43, 44, 45, 49, 52, 53, 54, 58, 59, 67, 67, 73, 77, 82, 93, 98, 99, 106, 111, 112, 132, 136, 139, 144, 152, 154, 170, 173, 174, 177, 180, 181, 187, 188, 188, 198, 199, 201, 211, 211, 216, 218, 220, 227, 236, 236, 237, 241, 242, 253, 256, 259, 260, 271, 274, 279, 280, 285, 289, 290, 293, 307, 308, 317, 319]}}, "density_of_states": {"bin_width_cm-1": 20, "percent_of_modes": [0, 5, 8, 9, 8, 6, 4, 5, 4, 8, 8, 8, 8, 7, 9, 3, 0]}, "mean_frequency_cm-1": 170, "mean_frequency_by_element_cm-1": {"In": 115, "Sn": 93, "S": 218}, "debye_temperature_of_the_mean_frequency_K": 325, "widest_gap_cm-1": 0, "zero_point_energy_meV_per_atom": 31.5, "vibrational_free_energy_meV_per_atom": {"50 K": 31, "100 K": 26, "200 K": 5, "298 K": -27, "600 K": -167, "1000 K": -411}, "vibrational_entropy_J_per_K_mol_atoms": {"50 K": 5.3, "100 K": 13.3, "200 K": 26.4, "298 K": 35.4, "600 K": 52.2, "1000 K": 64.8}, "isochoric_heat_capacity_J_per_K_mol_atoms": {"50 K": 7.9, "100 K": 15.5, "200 K": 21.6, "298 K": 23.3, "600 K": 24.5, "1000 K": 24.8}, "isochoric_specific_heat_at_298_K_J_per_g_K": 0.345, "mean_on_site_force_constant_N_per_m": {"In": 120, "Sn": 86, "S": 98}, "rms_displacement_along_one_axis_at_298_K_Å": null, "rms_displacement_along_one_axis_at_0_K_Å": null, "rms_displacement_by_axis_at_298_K_Å": null}, "structure": {"cell": {"a": 11.529, "b": 3.791, "c": 13.237, "beta": 105.67}, "sites": [["In", "2e", 0.0193, 0.25, 0.1247], ["In", "2e", 0.9717, 0.25, 0.6095], ["Sn", "2e", 0.302, 0.25, -0.0152], ["Sn", "2e", 0.3414, 0.25, 0.7202], ["Sn", "2e", 0.3894, 0.25, 0.389], ["S", "2e", 0.1053, 0.25, 0.8191], ["S", "2e", 0.1555, 0.25, 0.3275], ["S", "2e", 0.5892, 0.25, 0.734], ["S", "2e", 0.6037, 0.25, 0.1266], ["S", "2e", 0.6195, 0.25, 0.475], ["S", "2e", 0.8603, 0.25, 0.9394], ["S", "2e", 0.8833, 0.25, 0.4104]], "relaxed_in": "r²SCAN", "starting_structure": "a calculated one from the Materials Project"}, "ground_state": {"method": "r²SCAN", "program": "dft", "energy_above_hull_meV_per_atom": 41, "magnetic_order": "none"}, "notes_on_the_results": {"notes": ["No mode is imaginary at the wavevectors that were calculated. Between them the interpolation dips to 11i cm⁻¹ in a few modes, which is probably its own error. Calculated directly at q = (0, 1/8, 0), where it gave 8i, the lowest mode is 21 cm⁻¹.", "The optical frequencies at Γ are without the shift of the longitudinal modes, which takes none above the highest.", "The zone's boundary is listed only where a wave doubles the cell. The softest mode there has 76% of its kinetic energy on Sn and 16% on S. Sn moves furthest.", "The spectrum has no gap wider than 6 cm⁻¹.", "The displacements are unsettled and may be far off, and the sums at 50 to 200 K are less sure than the rest, since they rest on the longest waves, which the interpolation makes too soft.", "The remaining notes are on the crystal's structure and ground state.", "At its size, the gap in r²SCAN is typically 20 to 40% too narrow, by our tests, and can be under half the real one."]}, "run_times": {"this_property": ["r²SCAN single point, 212 runs: from 19 s (24 atoms, 128 k-points) to 9.0 min (192 atoms, 12 k-points) on 16 vCPUs (AMD EPYC), summing to 6.7 h.", "r²SCAN DFPT permittivity and Born charges with their ground state (24 atoms, 72 k-points, further k-points of its own for the field's response): 2.1 min on 16 vCPUs (AMD EPYC).", "phonopy, phonon spectrum and thermal properties from given force constants (24 atoms): 20 s on 4 vCPUs (Intel Xeon).", "phonopy, phonon density of states from given force constants (24 atoms): 3 s on 4 vCPUs (Intel Xeon).", "phonopy, phonon dispersion from given force constants (24 atoms): 2 s on 4 vCPUs (Intel Xeon).", "Together these used 108 vCPU-hours."]}}